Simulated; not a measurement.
{"formula": "NaTlWCl6", "space_group": "P-31c", "property": "magnetic ordering temperature, exchange couplings and magnons", "method": {"name": "r²SCAN+U+rVV10 (U = 3 eV on W) fit to collinear orders' energies, with a classical Monte Carlo", "program": "The DFT code and UppASD 6.0.2", "known_error": "On oxides and fluorides with a U it was mostly too low, and came within a quarter of the measured ordering temperature for 7 of 9 in our first test but only 1 of 11 in a second, where it gave 0.1 to 2 times the measured one, and it was far too high for a ferromagnetic iodide."}, "notes": ["The couplings are from the energies of collinear orders, with the relaxed crystal held. 9 runs were made, in cells of up to 36 atoms. The k-meshes have 8 to 32 points.", "The Curie–Weiss temperature is much rougher than an ordering temperature, and can have the wrong sign where couplings compete.", "With the same couplings, quantum spins S would have mean-field and Curie–Weiss temperatures (S + 1)/S times as large as these classical ones.", "With a U the couplings and magnons may still be too strong. Classical spins order too low, which can hide that in the temperature.", "The values leave out spin–orbit coupling.", "The remaining notes are on the crystal's structure and ground state.", "The magnetic orders were compared without spin–orbit coupling, which is strong on W, and can change which is lowest.", "r²SCAN+U+rVV10 can choose the wrong magnetic order, or give one to a crystal that really has none."], "caution": "Some of these results are doubtful; see the notes after them.", "structure": {"cell": {"a": 6.833, "c": 13}, "sites": [["Na", "2c", "1/3", "2/3", 0.25], ["Tl", "2b", 0, 0, 0], ["W", "2d", "2/3", "1/3", 0.25], ["Cl", "12i", 0.0406, 0.3878, 0.6427]], "relaxed_in": "r²SCAN+U+rVV10 (U = 3 eV on W)", "starting_structure": "a calculated one from the Alexandria database"}, "values": {"neel_temperature_K": null}, "ground_state": {"method": "r²SCAN+U+rVV10", "program": "dft", "energy_above_hull_meV_per_atom": 61, "magnetic_order": "antiferromagnetic"}, "notes_on_the_results": {"notes": ["The fit is too poor for any of the figures below to be given as a value. Such a misfit comes from couplings of more than two spins, from orbitals that are filled differently in different orders, or from longer couplings than could be fitted.", "They are fitted to E = −Σ J e·e over pairs of unit vectors, so a positive J favours parallel spins. There are 2 couplings, out to 7.6 Å, which take in those of longer bonds. Of the couplings, 1 is too small to tell from none, and taken as none. The fit misses the energies by 0.30 meV per spin, where those energies span 1.3 meV per spin. The spins are W 2.0 μB, by the orders' net moments.", "The chief couplings in meV, each with the first atom's number of such neighbours and how their spins lie: W–W −0.20 (6 at 7.60 Å, opposed).", "All of one atom's couplings add up to: W +1.20 meV. In such a sum each counts as positive where it favours this order. In the model, parallel spins lie 1.2 meV per spin above this order, with the structure held.", "In the model this order is stable against every small turn, so no spiral, canting or other order lies lower.", "In a classical Monte Carlo (UppASD) it orders at 3.4 K, against 4.7 K in mean field. The Curie–Weiss temperature is −4.7 K for these classical spins.", "Magnons, by UppASD's linear spin-wave theory without anisotropy: their band is 1.2 meV wide, and long waves travel at 1.2 km/s in the fastest direction and 0.51 in the slowest.", "The remaining notes are on the crystal's structure and ground state.", "The gap in r²SCAN+U+rVV10 may be too narrow, but a U on Mo or W can also open a gap in a crystal that is really a metal."]}, "run_times": {"this_property": ["r²SCAN+U+rVV10 single point, 2 runs (18 atoms, 32 k-points, spin-polarised): 21 to 29 s each on 4 vCPUs (Intel Xeon).", "r²SCAN+U+rVV10 single point, 7 runs (36 atoms, spin-polarised): from 13 s (16 k-points) to 31 s (12 k-points) on 16 vCPUs (Intel Xeon), summing to 2.7 min.", "UppASD, classical Heisenberg Monte Carlo temperature scan with the model's ground state and spin waves (2 spins and 6 couplings per cell, supercells of some thousands of spins): 14 s on 16 vCPUs (Intel Xeon).", "Together these used 51 vCPU-minutes."]}}